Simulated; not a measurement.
{"formula": "Tm5S7", "space_group": "C2/m", "property": "Bader charges", "method": {"name": "r²SCAN, with Bader's analysis of the density", "program": "our DFT code", "known_error": "In our tests on ten compounds of lanthanides with 4f in the core, our DFT code's charge on the lanthanide was 0.03 to 0.08 e higher than VASP's, and no other element's differed by more."}, "notes": ["Sites are numbered by element in the order of the structure's list, and are given only where an element's atoms differ by 0.05 e or more.", "A Bader charge is not an oxidation state: in a salt it's usually smaller, and in an alloy it also counts how the atoms share the space.", "Our own script averages the atoms' charges, and gives any maximum of the density on a bond between two like atoms of a non-metal or metalloid to those atoms.", "Electrons between the atoms, as in an electride, count as an atom's unless the density has a maximum there.", "The remaining notes are on the crystal's structure and ground state.", "Tm is calculated as trivalent, with its 4f electrons held in the core, so their moment and levels are left out. Its PAW file is pslibrary's, regenerated with an added f projector that was set by agreement with VASP."], "structure": {"cell": {"a": 12.605, "b": 3.736, "c": 11.434, "beta": 104.54}, "sites": [["Tm", "2a", 0, 0, 0], ["Tm", "4i", 0.1117, 0, 0.4215], ["Tm", "4i", 0.2998, 0, 0.1872], ["S", "2d", 0, 0.5, 0.5], ["S", "4i", 0.0413, 0, 0.7851], ["S", "4i", 0.259, 0, 0.6467], ["S", "4i", 0.3412, 0, 0.9484]], "relaxed_in": "r²SCAN", "starting_structure": "a calculated one from the Materials Project"}, "values": {"mean_charges_e": {"Tm": 1.93, "S": -1.38}, "charges_of_unlike_sites_e": {"Tm1": 1.91, "Tm2": 1.9, "Tm3": 1.97, "S1": -1.41, "S2": -1.34, "S3": -1.4, "S4": -1.38}, "mean_basin_volumes_Å3": {"Tm": 14.5, "S": 26.9}}, "ground_state": {"method": "r²SCAN", "program": "our DFT code", "energy_above_hull_meV_per_atom": 5, "magnetic_order_without_4f_moments": "none"}, "run_times": {"this_property": ["Our DFT code, r²SCAN single point with Bader charges (12 atoms, 400 k-points): 21 s on 16 vCPUs (Intel Xeon)."]}}